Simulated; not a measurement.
{"what": "The passage of one Sb atom through monolayer 1H-WS₂ with one W vacancy.", "series": ["Metals through monolayer 1H-WS₂ with one W vacancy (the metal changes)", "Sb through openings in monolayer 1H-WS₂ (the opening changes)", "Sb through sheets with one metal vacancy (the sheet changes)"], "method": "Plane-wave PAW DFT in our DFT code, with a smooth cutoff about 330 eV, Gaussian smearing of 0.01 eV, a dipole correction and a search for lower electronic states at each minimum and top. Structures, and every value that names no other method, are from r²SCAN+rVV10 on Γ alone, at its own lattice constant. The values of HSE06+rVV10, rev-vdW-DF2, RPBE are single points at those structures, and not their own minima or saddles. HSE06's rVV10 has our DFT code's own fitted damping. RPBE has no dispersion. Each value under energies includes the change that r²SCAN+rVV10 gave on a Γ-centred 3×3 k-mesh. The periodic cell is neutral, with one guest, and the sheet free-standing, with no substrate, metal film or field. Energies are static, with no zero-point or thermal terms, and with collinear spin and no spin–orbit coupling.", "search": "The learned potential PET-MAD-S 1.6 proposed the structures: it dropped the atom on up to ten spots of each face (or of one, where they're alike) and put it at 16 random places in the sheet, all within 2.4 Å of the defect's middle, and relaxed 2 ways through, of which 1 had its minima relaxed in DFT. The minima and tops given here were then relaxed in r²SCAN+rVV10, with every atom free and the cell fixed, the tops by a climbing elastic band. The atom was also dropped into the widest channel in r²SCAN+rVV10 itself. The path is the lowest over all those hops, which may be joined through copies by symmetry. Hops that looked far lower than the highest weren't climbed. No path was tried on which the atom stays behind in place of one of the sheet's, so a lower route may exist.", "lab_check": "The barriers are unchecked, as we found no measured one for a metal's passage through a known opening. Against related measurements, mostly on supported sheets or bulk crystals, r²SCAN+rVV10 missed two of our marks. Taking a top under the free atom's energy plus 0.3 eV as passable, it gave 4 of 5 reported outcomes (3 of them inferred with DFT's help), but not the only one that was blocked, Au at bilayer silica. For K on graphene it gave a binding 46% (0.46 eV) stronger, and a height just over 7% lower, than those on graphite, against marks of 25% and 7%. It met our marks on 6 bond lengths in graphene's holes (1.2% off on average; 4 are EXAFS fits of N-doped carbon powders) and on adatoms' sites and magnetism (5 of 6 right, but not Co's site).", "known_errors": "The search can miss a lower path or minimum. A second one, with other random starts and twice the effort, moved 5 of 58 random cases' barriers by over 0.1 eV: one down by 0.4 eV (53%), and four up by 8 to 14%. Another learned potential led DFT to a barrier over 0.1 eV lower in 2 of 27 (by 4 to 5%), and to such a deeper minimum in 1 of 28 (by 7% of its binding). Cells about twice as large moved 10 barriers by 0.05 eV on average (1.5% of their mean, but 45% of the smallest), and their binding energies by up to 7%, though the cases that depend most on the k-mesh weren't among them. In 4 cases VASP, on the same structures, differed by up to 0.02 eV in the barrier (at most 8%) and up to 0.13 eV in the binding energy (29% of that one).", "definitions": "A minimum counts if the guest has pulled none of the sheet's atoms from its place and lies within 3.2 Å of the defect's axis, or else only where no other was found. A landing is the lowest such one that an atom dropped from that side relaxed into, which can lie within the sheet, or at which the proposed paths stopped at over 2.1 Å from the middle on that side, if the way from there has the same top. A barrier is the path's top over that landing, so it leaves out the energy to get away again afterwards. The binding energy is the free atom's and the empty sheet's, less that of the deepest minimum that counts, which needn't lie on the path. A height is over the sheet's middle plane, as that lies about the atom. The solid metal is rhombohedral Sb.", "empty_sheet": {"cell": "W26S54", "unstrained_lattice_constant_A": 3.17, "faces_are_alike": true, "widest_straight_channel_radius_to_the_nuclei_A": 1.91, "cell_moment_muB": {"r²SCAN+rVV10": 0.0, "HSE06+rVV10": 0.0, "rev-vdW-DF2": 0.0, "RPBE": 0.0}, "highest_filled_and_lowest_empty_level_from_the_upper_vacuum_eV": {"r²SCAN+rVV10": [-5.85, -5.22], "HSE06+rVV10": [-6.18, -5.13]}, "about": "This is the lowest form that was found from starts near the plain cut. One whose atoms have hopped to other sites could be lower.", "largest_move_as_the_opening_relaxed_A": 0.09}, "free_atom_moment_muB": {"r²SCAN+rVV10": 3.0, "HSE06+rVV10": 3.0, "rev-vdW-DF2": 3.0, "RPBE": 3.0}, "outcome": "A trap lies on the path, out of which the atom has to climb about 2.6 eV in r²SCAN+rVV10, more than the barrier from above. In r²SCAN+rVV10 the cell's moment is 3 μB at the upper landing and 1 at the top, so the barrier assumes that the spin changes freely on the way. In r²SCAN+rVV10 the opening holds the atom 3.5 eV more tightly than the perfect sheet does, so getting away costs more than passing.", "energies": {"barrier_from_above_eV": {"r²SCAN+rVV10": 1.5, "HSE06+rVV10": 1.4, "rev-vdW-DF2": 1.28, "RPBE": 1.48}, "binding_energy_eV": {"r²SCAN+rVV10": 3.68, "HSE06+rVV10": 4.58, "rev-vdW-DF2": 3.64, "RPBE": 2.58}, "top_over_the_free_atom_eV": {"r²SCAN+rVV10": -1.17, "HSE06+rVV10": -1.76, "rev-vdW-DF2": -1.36, "RPBE": -0.32}, "top_over_the_deepest_minimum_eV": {"r²SCAN+rVV10": 2.51, "HSE06+rVV10": 2.82, "rev-vdW-DF2": 2.28, "RPBE": 2.27}, "deepest_minimum_over_the_solid_metal_eV": {"r²SCAN+rVV10": -0.89}, "top_over_the_solid_metal_eV": {"r²SCAN+rVV10": 1.62}, "deepest_minimum_over_an_adatom_on_the_perfect_sheet_eV": {"r²SCAN+rVV10": -3.45, "HSE06+rVV10": -4.3, "rev-vdW-DF2": -3.35, "RPBE": -2.68}, "top_over_an_adatom_on_the_perfect_sheet_eV": {"r²SCAN+rVV10": -0.93, "HSE06+rVV10": -1.48, "rev-vdW-DF2": -1.07, "RPBE": -0.41}}, "agreement": {"barrier_from_above": "The 4 functionals span 0.22 eV (15% of r²SCAN+rVV10's value), and agree on the sign.", "binding_energy": "The 4 functionals span 2.00 eV (54% of r²SCAN+rVV10's value), and agree on the sign.", "top_over_the_free_atom": "The 4 functionals span 1.44 eV (123% of r²SCAN+rVV10's value), and agree on the sign."}, "landing_from_above": {"height_A": 2.67, "nearest_neighbours_A": {"S": [2.42, 2.42, 2.42]}, "guest_hirshfeld_moment_muB": 0.08, "guest_bader_charge_e": 1.19, "largest_move_of_a_sheet_atom_A": 0.38, "cell_moment_muB": {"r²SCAN+rVV10": 3.0, "HSE06+rVV10": 3.0, "rev-vdW-DF2": 3.0, "RPBE": 3.0}, "highest_filled_and_lowest_empty_level_from_the_upper_vacuum_eV": {"r²SCAN+rVV10": [-5.13, -4.61], "HSE06+rVV10": [-5.41, -4.47]}}, "deepest_minimum": {"height_A": -0.0, "nearest_neighbours_A": {"S": [2.51, 2.51, 2.51, 2.51, 2.62, 2.62], "W": [3.12, 3.12, 3.32, 3.33]}, "guest_hirshfeld_moment_muB": 0.01, "guest_bader_charge_e": 1.44, "largest_move_of_a_sheet_atom_A": 0.14, "cell_moment_muB": {"r²SCAN+rVV10": 1.0, "HSE06+rVV10": 1.0, "rev-vdW-DF2": 1.0, "RPBE": 1.0}, "highest_filled_and_lowest_empty_level_from_the_upper_vacuum_eV": {"r²SCAN+rVV10": [-5.62, -5.3], "HSE06+rVV10": [-5.85, -5.23]}}, "top_of_the_path": {"height_A": 1.58, "nearest_neighbours_A": {"S": [2.4, 2.42, 2.42]}, "guest_hirshfeld_moment_muB": 0.54, "guest_bader_charge_e": 1.03, "largest_move_of_a_sheet_atom_A": 0.6, "cell_moment_muB": {"r²SCAN+rVV10": 1.0, "HSE06+rVV10": 1.0, "rev-vdW-DF2": 1.0, "RPBE": 1.0}, "highest_filled_and_lowest_empty_level_from_the_upper_vacuum_eV": {"r²SCAN+rVV10": [-5.28, -4.9], "HSE06+rVV10": [-5.48, -4.82]}, "energy_of_bending_the_sheet_alone_eV": 1.85}, "path": {"about": "From above to below, in r²SCAN+rVV10, without the finer mesh. Energies count from the landing from above, and the images' include the smearing's entropy.", "steps": [{"minimum_eV": 0.0, "height_A": 2.67, "nearest_neighbours_A": {"S": [2.42, 2.42, 2.42]}}, {"hop": "climbed", "top_eV": 1.53, "images_height_A": [2.67, 2.3, 1.58, 0.75, 0.26, -0.0], "images_eV": [0.0, 0.43, 1.53, 0.07, -0.8, -1.05], "images_cell_moment_muB": [3.0, 3.0, 1.0, 1.0, 1.0, 1.0]}, {"minimum_eV": -1.05, "height_A": -0.0, "nearest_neighbours_A": {"S": [2.51, 2.51, 2.51, 2.51, 2.62, 2.62], "W": [3.12, 3.12, 3.32, 3.33]}}, {"hop": "a copy of another by symmetry", "top_eV": 1.53, "images_height_A": [0.0, -0.26, -0.75, -1.58, -2.3, -2.67], "images_eV": [-1.05, -0.8, 0.07, 1.53, 0.43, 0.0], "images_cell_moment_muB": [1.0, 1.0, 1.0, 1.0, 3.0, 3.0]}, {"minimum_eV": 0.0, "height_A": -2.67, "nearest_neighbours_A": {"S": [2.42, 2.42, 2.42]}}], "crosses_this_far_from_the_axis_A": 0.2}, "structures": {"about": "Cartesian positions in Å, from r²SCAN+rVV10, of the guest and of 24 of the sheet's atoms about its way.", "cell": [[14.265, 8.236, 0.0], [-14.265, 8.236, 0.0], [0.0, 0.0, 17.0]], "empty": ["W 3.18 -0.07 0.00", "S -3.12 1.80 1.54", "S -3.12 1.80 -1.54", "S 1.66 -0.96 1.56", "S 1.66 -0.96 -1.56", "W -1.53 2.79 0.00", "S 0.00 1.92 1.56", "S 0.00 1.91 -1.56", "W 1.53 2.79 0.00", "S 3.12 1.80 1.54", "S 3.12 1.80 -1.54", "W -1.65 -2.72 0.00", "S 0.00 -3.61 1.54", "S 0.00 -3.61 -1.54", "W 1.65 -2.72 0.00", "S 3.21 -3.69 1.56", "S 3.21 -3.69 -1.56", "S -3.21 -3.69 1.56", "S -3.21 -3.69 -1.56", "S -4.80 -0.94 1.56", "S -4.80 -0.94 -1.56", "W -3.18 -0.07 0.00", "S -1.66 -0.96 1.56", "S -1.66 -0.96 -1.56"], "landing_from_above": ["Sb 0.00 0.00 2.82", "W 3.23 -0.01 0.05", "S -3.20 1.85 1.59", "S -3.13 1.81 -1.53", "S 1.90 -1.10 1.81", "S 1.53 -0.89 -1.33", "W -1.60 2.80 0.05", "S 0.00 2.20 1.82", "S 0.00 1.77 -1.32", "W 1.60 2.80 0.05", "S 3.20 1.85 1.59", "S 3.13 1.81 -1.53", "W -1.62 -2.79 0.05", "S 0.00 -3.69 1.58", "S 0.00 -3.61 -1.53", "W 1.62 -2.79 0.05", "S 3.23 -3.73 1.56", "S 3.17 -3.65 -1.57", "S -3.23 -3.73 1.56", "S -3.17 -3.65 -1.57", "S -4.85 -0.93 1.56", "S -4.75 -0.92 -1.57", "W -3.23 -0.01 0.05", "S -1.90 -1.10 1.81", "S -1.53 -0.88 -1.33"], "deepest_minimum": ["Sb 0.15 0.08 0.00", "W 3.27 0.00 0.00", "S -3.17 1.83 1.54", "S -3.17 1.83 -1.54", "S 1.74 -1.05 1.58", "S 1.74 -1.06 -1.58", "W -1.62 2.90 0.00", "S -0.05 2.03 1.58", "S -0.05 2.03 -1.58", "W 1.63 2.83 0.00", "S 3.18 1.84 1.56", "S 3.18 1.84 -1.56", "W -1.68 -2.83 0.00", "S 0.00 -3.65 1.54", "S 0.00 -3.65 -1.54", "W 1.70 -2.86 0.00", "S 3.25 -3.73 1.58", "S 3.25 -3.73 -1.58", "S -3.24 -3.70 1.59", "S -3.24 -3.70 -1.59", "S -4.83 -0.95 1.59", "S -4.83 -0.95 -1.59", "W -3.29 -0.04 0.00", "S -1.70 -0.98 1.53", "S -1.70 -0.98 -1.53"], "top_of_the_path": ["Sb 0.00 -0.03 1.80", "W 3.31 0.00 0.11", "S -3.26 1.85 1.65", "S -3.11 1.81 -1.46", "S 2.13 -1.18 1.85", "S 1.61 -0.92 -1.31", "W -1.61 2.80 0.15", "S 0.00 2.36 1.95", "S 0.00 1.65 -1.11", "W 1.61 2.80 0.15", "S 3.26 1.85 1.65", "S 3.11 1.81 -1.46", "W -1.75 -2.77 0.02", "S 0.00 -3.59 1.54", "S 0.00 -3.54 -1.51", "W 1.75 -2.77 0.02", "S 3.30 -3.77 1.55", "S 3.22 -3.67 -1.61", "S -3.30 -3.77 1.55", "S -3.22 -3.67 -1.61", "S -4.95 -0.96 1.56", "S -4.76 -0.91 -1.58", "W -3.31 0.00 0.11", "S -2.14 -1.18 1.85", "S -1.61 -0.92 -1.31"]}, "run_times": ["relaxation with r²SCAN+rVV10 in our DFT code (3 atoms): 5 s on 8 vCPUs (AMD EPYC).", "starting structures, relaxed by the learned potential PET-MAD-S 1.6 (80 atoms): 46 s on 4 vCPUs (AMD EPYC).", "r²SCAN+rVV10 relaxations in our DFT code, with searches for lower electronic states, 25 runs (80 to 81 atoms): 65 to 338 s each on 16 vCPUs (AMD EPYC).", "a search for resting places and paths, by the learned potential PET-MAD-S 1.6 (81 atoms): 225 s on 8 vCPUs (Intel Xeon).", "r²SCAN+rVV10 climbing elastic band in our DFT code, with a search for lower electronic states at its top (81 atoms): 897 s on 16 vCPUs (AMD EPYC).", "single points in our DFT code, with searches for lower electronic states, by r²SCAN+rVV10, rev-vdW-DF2, RPBE, 5 runs (1 to 81 atoms): 32 to 692 s each on 16 vCPUs (AMD EPYC).", "HSE06+rVV10 single point in our DFT code, started from r²SCAN+rVV10's, with searches for lower electronic states, 5 runs (1 to 81 atoms): 19 to 37 s each on one H200.", "single points in our DFT code, with searches for lower electronic states, by r²SCAN+rVV10 (80 atoms): 109 s on 16 vCPUs (AMD EPYC).", "r²SCAN+rVV10 relaxation of the solid metal in our DFT code (2 atoms): 20 s on 8 vCPUs (AMD EPYC)."]}